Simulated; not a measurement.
{"formula": "Sc4ZnIn3", "space_group": "P4/mmm", "property": "optical response and colour of a metal", "method": {"name": "r²SCAN", "program": "dft", "known_error": "In our tests on 21 metals, its reflectance near 633 nm missed the measured one by 4 percentage points in the median, but by 19 to 28 in copper, TiN and AuAl₂, and in an earlier test by 38 in VN."}, "notes": ["The spectrum is that of independent particles, without local fields or spin–orbit coupling. The free electrons' damping isn't calculated, but taken as 0.1 eV. The transitions between bands are smeared by 0.1 eV, and their lifetimes, which would smooth peaks and dips, are left out.", "A reflectance is a flat surface's at normal incidence, and the colour is that of its mirror reflection in daylight. They and ε are means over polarisations. The film is free-standing and has that mean ε, and the sunlight is AM1.5G. The sphere is far smaller than the wavelength, and a value for a range is a mean over photon energy.", "These are the figures of the magnetic order that is given, and can change much with that order. The plasma energy and colour can be far off if the moments are false.", "The lowest plasmon is taken as the first energy at which ε₁ rises through zero with an ε₂ under 2, or under 5 if that zero is sharp. The strongest peak of energy loss can lie far higher. Over 8 eV ε₁ often grazes zero, so the plasmon can be many eV wide, and another zero could have counted. Its energy hasn't been tested against measurement."], "caution": "The crystal's structure or ground state is in some doubt; see the notes after the results.", "values": {"unscreened_plasma_energy_of_free_electrons_eV": 3.14, "least_unscreened_plasma_energy_over_polarisations_eV": 1.66, "polarisation_of_plasmon_and_onset": "across c", "lowest_plasmon_eV": 12.97, "interband_onset_eV": null, "reflectance_percent": {"450 nm": 52, "550 nm": 51, "633 nm": 54, "650 nm": 54}, "permittivity_at_633_nm": {"ε1": -0.22, "ε2": 20}, "interband_ε2": {"0.5 eV": 35, "0.75 eV": 36, "1 eV": 30, "1.25 eV": 28, "1.5 eV": 26, "2 eV": 19, "3 eV": 14, "5 eV": 10}, "plasmonic_quality_−ε1/ε2_at_633_nm": 0.01, "colour_CIELAB": {"L*": 77, "a*": 2, "b*": -1, "C*": 2}, "sunlight_absorbed_by_an_opaque_piece_percent": 45, "daylight_through_a_10_nm_film_percent": 25, "width_of_hyperbolic_range_eV": 0.0, "absorption_of_a_small_sphere_in_water_um2_per_um3": {"400 to 700 nm": 15, "700 to 1350 nm": 5.0}, "mean_interband_ε2_from_800_to_2500_nm": 32}, "structure": {"cell": {"a": 3.328, "c": 15.423}, "sites": [["Sc", "2g", 0, 0, 0.1066], ["Sc", "2g", 0, 0, 0.3674], ["Zn", "1c", 0.5, 0.5, 0], ["In", "1d", 0.5, 0.5, 0.5], ["In", "2h", 0.5, 0.5, 0.2356]], "relaxed_in": "r²SCAN", "starting_structure": "a calculated one from the Alexandria database"}, "ground_state": {"method": "r²SCAN", "program": "dft", "energy_above_hull_meV_per_atom": 10, "magnetic_order": "antiferromagnetic"}, "notes_on_the_results": {"notes": ["The free electrons' plasma energy is 3.14 eV (3.7 across c and 1.7 along c). The plasmon is given for light polarised across c, where the crystal conducts best. That polarisation's ε₁ first rises through zero at 0.63 eV, but with an ε₂ of 23 that is too damped to count as a plasmon. The lowest zero that is sharp, or has little loss, is the plasmon at 12.97 eV.", "Up to 8 eV, the mean ε₂ of the transitions between bands has a local peak of 10 at 4.7 eV. For light polarised across c, the ε₂ of the transitions between bands is already over 1 at 0.3 eV, the lowest energy that is looked at, so no onset is given. A clear window, in which it stays under 1 just above the plasmon, is looked for only where the plasmon lies under 5 eV.", "At 633 nm, depending on the polarisation, it reflects 55% across c and 51% along c, a contrast of 5 points by the unrounded values.", "Between 0.5 and 5 eV, a small sphere of it in water absorbs with its most prominent peak at 3.88 eV, where its cross-section for each volume is 49 μm² per μm³ and ε is −1.2 + 7.6i for the polarisation that absorbs most. The sphere's plasmon needs ε₁ near −3.5 and a small ε₂.", "From 0.79 eV to 1.94 eV, ε₁ is negative for one polarisation and positive for another, and that is the widest of several such stretches. But to count as hyperbolic it has to be larger in size than ε₂ in both, and no such range is 0.05 eV wide. Within that stretch it comes nearest at 1.45 eV, where ε is 6.3 + 29i across c and −5.4 + 26i along c.", "The remaining notes are on the crystal's structure and ground state.", "DFT often gives a metal weak moments that the real one lacks, so this one's may not be real."]}, "run_times": {"this_property": ["r²SCAN single point with independent-particle optics (8 atoms, 512 k-points, 128-point k-mesh for the optics, 118 bands, k·p interpolation between the k-points, spin-polarised): 2.6 min on 4 vCPUs (AMD EPYC)."]}}